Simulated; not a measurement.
{"formula": "RbLiMnI4", "space_group": "I-4", "property": "electric field gradients and quadrupole couplings", "method": {"name": "r²SCAN+U+rVV10 (U = 1.7 eV on Mn)", "program": "dft", "known_error": "In our tests on 74 crystals, none a known magnet or with a U, 83 quadrupole couplings lay typically 10% from the measured ones, but small ones can be far off, and in four salts with nearly degenerate d orbitals Fe's Mössbauer splittings were mostly 1.6 to 3 times too large."}, "notes": ["The gradients are for atoms at rest. Vzz is the tensor's principal value of largest size. A coupling is the size of eQVzz/h, for the isotope's tabulated quadrupole moment Q (Stone, IAEA, INDC(NDS)-0833, 2021).", "Spin–orbit coupling is left out, which can move the gradients at and beside I. In our tests it moved some heavy elements' by next to nothing, and Bi's in Bi₂Se₃ by over half.", "The gradients are those of the magnetic state, whose order, uneven filling of the orbitals or slight distortion can give a site a gradient or an asymmetry that the structure's symmetry forbids. Where it makes a site's atoms differ, the largest is given. An NQR line leaves out the hyperfine field of that order, which would split it.", "The remaining notes are on the crystal's structure and ground state.", "In our tests on five chlorides and bromides, the gap in r²SCAN with a U was up to 1.5 eV too narrow.", "With spin–orbit coupling a gap in r²SCAN+U+rVV10 is usually too narrow, so it needn't be nearer the real one than the gap without.", "r²SCAN+U+rVV10 can choose the wrong magnetic order, or give one to a crystal that really has none."], "values": {"sites": {"Rb": {"Vzz_1e21_V_per_m2": 0.73, "asymmetry": 0.0, "isotope": "87Rb", "quadrupole_coupling_size_MHz": 2.35, "highest_NQR_line_MHz": 1.18}, "Li": {"Vzz_1e21_V_per_m2": 0.024, "asymmetry": 0.0, "isotope": "7Li", "quadrupole_coupling_size_MHz": 0.024, "highest_NQR_line_MHz": 0.012}, "Mn": {"Vzz_1e21_V_per_m2": 7.25, "asymmetry": 0.0, "isotope": "55Mn", "quadrupole_coupling_size_MHz": 57.8, "highest_NQR_line_MHz": 17.3}, "I": {"Vzz_1e21_V_per_m2": 21.1, "asymmetry": 0.06, "Vzz_axis": "towards a neighbouring Mn", "isotope": "127I", "quadrupole_coupling_size_MHz": 351, "highest_NQR_line_MHz": 105}}}, "structure": {"cell": {"a": 7.898, "c": 9.207}, "sites": [["Rb", "2a", 0, 0, 0], ["Li", "2b", 0, 0, 0.5], ["Mn", "2c", 0, 0.5, 0.25], ["I", "8g", 0.1873, 0.2251, 0.3428]], "relaxed_in": "r²SCAN+U+rVV10 (U = 1.7 eV on Mn)", "starting_structure": "a calculated one from the Alexandria database"}, "ground_state": {"method": "r²SCAN+U+rVV10", "program": "dft", "energy_above_hull_meV_per_atom": 57, "magnetic_order": "antiferromagnetic"}, "notes_on_the_results": {"notes": ["Among the atoms of I, Vzz lies along 4 different directions.", "By Löwdin's projections, I's p orbital along the axis of Vzz holds 1.79 electrons, and the two across it 1.92 each on average. These counts move charge from anions to cations, so they compare only between sites with like neighbours, and to about 0.03 electron. In our tests an imbalance of under 0.2 electron followed the gradient poorly.", "The remaining notes are on the crystal's structure and ground state.", "The spins lie 7.2 Å or more apart and hardly couple, so they would be paramagnetic at all but the lowest temperatures."]}, "run_times": {"this_property": ["r²SCAN+U+rVV10 single point with electric field gradients (14 atoms, 64 k-points, spin-polarised): 42 s on 16 vCPUs (Intel Xeon).", "r²SCAN+U+rVV10 single point (14 atoms, 64 k-points, spin-polarised): 49 s on 16 vCPUs (Intel Xeon).", "Together these used 24 vCPU-minutes."]}}